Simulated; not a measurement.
{"formula": "NiSO4·H2O", "space_group": "C2/c", "property": "the elastic constants, and the bulk, shear and Young's moduli", "method": {"name": "small strains, starting from the crystal as relaxed in PBEsol", "program": "our DFT code", "run_in": "PBEsol", "as_run": ["Our DFT code strained the relaxed crystal, in PBEsol."], "by_quantity": ["bulk modulus: PBEsol, Hill's mean"], "in_general": "The cell is strained slightly along each independent direction, its atoms are relaxed, and the elastic constants are read from the stresses, in the ground state's own method and magnetic order. The moduli are Hill's means for a dense polycrystal at 0 K. They say how a perfect crystal gives at first, and nothing of when it yields or breaks. Our DFT code, VASP or ABINIT gives the forces and stresses, and our own scripts fit the constants to them. Outside our DFT code they also relax the atoms, and they correct VASP's stress for its cutoff."}, "notes": ["Our DFT code strained the relaxed crystal, in PBEsol."], "values": {"bulk_modulus_in_GPa": 70, "shear_modulus_in_GPa": 36, "Young's_modulus_in_GPa": 92}, "structure": {"cell": {"a": 6.647, "b": 7.717, "c": 7.365, "beta": 116.7}, "sites": [["Ni", "4c", 0.25, 0.25, 0], ["H", "8f", 0.0923, 0.0496, 0.7039], ["S", "4e", 0, 0.414, 0.25], ["O", "4e", 0, 0.8737, 0.25], ["O", "8f", 0.013, 0.3057, 0.0904], ["O", "8f", 0.2064, 0.473, 0.8404]], "relaxed_in": "PBEsol", "starting_structure": "a measured one from the Crystallography Open Database"}, "notes_on_the_results": {"notes": ["Elastic constants in GPa (atoms relaxed under strains of about 1%, x along a and y in the plane of a and b, averaged over magnetic domains): C₁₁ = 179, C₁₂ = 72.1, C₁₃ = 43.4, C₂₂ = 101, C₂₃ = 37.1, C₃₃ = 101, C₄₄ = 37.4, C₅₅ = 44.8, C₆₆ = 30.5, C₁₅ = −28.8, C₂₅ = −10.9, C₃₅ = −10.3, C₄₆ = 2.4.", "A polycrystal, by Hill's mean: bulk modulus 70.3 GPa, shear modulus 36.1 GPa, Young's modulus 92.4 GPa, Poisson's ratio 0.28."]}, "run_times": {"this_calculation": ["Our DFT code, PBEsol relaxation in a fixed cell for the elastic constants, 13 runs (36 atoms, 72 k-points, spin-polarised): from 21 s (5 steps) to 70 s (7 steps) on 16 vCPUs, summing to 7.7 min."]}}